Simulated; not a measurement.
{"defect": "La in place of Hf", "place": "7.7 Å from the electrode's outer plane at interface 2, in the monoclinic HfO₂", "stack": "monoclinic HfO₂(001) between TiN(111) electrodes", "series": ["La in place of the oxide's cation, in a stack of monoclinic HfO₂(001) between TiN(111) electrodes, by its depth", "Impurities in place of the oxide's cation in the middle of the oxide, in a stack of monoclinic HfO₂(001) between TiN(111) electrodes, by the element", "La in place of the oxide's cation in the middle of the oxide, for monoclinic HfO₂ between electrodes, by the electrode"], "model": "The clean cell has 356 atoms and an area of 159 Å², with sides of 15.3 and 10.4 Å. It repeats the electrode and the oxide with no vacuum, so it's a shorted capacitor with two interfaces, whose outer planes of metal are 18.3 Å apart. The electrode is 7 atomic planes of rock-salt TiN(111), ending in Ti. It's strained by +2.5% and 0.0% in the plane, to fit the oxide, which has r²SCAN's lattice. The oxide has its exact formula, with no further oxygen for the electrode. From interface 1 to 2, its planes of 12 cations have 12, 24, 24, 24, 24, 24 and 12 O atoms before, between and after them. The learned potential PET-MAD annealed its faces from 2200 K, with springs that kept the electrode whole and the layers from mixing. r²SCAN took the lowest of 3 such stacks, tried 28 local disturbances on it (none of the last round lowered it by over 0.06 eV), and relaxed its atoms and period. It is one model, and a real interface has many structures.", "method": "Plane-wave PAW DFT, with waves that fade out about a cutoff of 510 eV and end at 561, a shifted 2×2×1 k-mesh and 0.2 eV of Gaussian smearing, extrapolated to none. The meta-GGA r²SCAN and the screened hybrid HSE06 each relaxed all the atoms, and the meta-GGA LAK is a single point on r²SCAN's structures. Each functional's last run had a search for lower electronic states, and a free spin unless a note says otherwise. A hybrid gives the oxide the widest gap of these, and is the least suited to the metal. The learned potential PET-MAD relaxed 14 starts at this site. r²SCAN relaxed 3 of the resulting forms, and then the lowest with its ions moved as for a higher and a lower charge. HSE06 began from r²SCAN's lowest, from any near rival of another charge, and with those moves if a level lay near the Fermi level. Before r²SCAN's lowest form was chosen, another learned potential relaxed 64 distortions of the best so far, which gave no new form to try. The lattice is the clean stack's. Every formation energy includes r²SCAN's step to a 4×4×1 mesh, which is +0.01 eV. The oxide's band edges are its bulk's in the same functional, lined up by the potential at its inner atoms. The cell is neutral, so any charge on the defect comes from the electrodes, whose Fermi level sets it. Every value is for this cell's 6.3 × 10¹³ defects per cm², with no correction to a lone defect. Inside the oxide that density favours smaller charges, lowers a positive defect's levels and raises a negative one's. No value has vibrations or temperature.", "known_errors": "Against 10 measured barriers for electrons, in stacks with stoichiometric interfaces, HSE06 was 1.34 eV off on average (42% of their size), mostly too low. That failed our check, as it did no better between like cases than predicting no change. Against 8 measured barriers for electrons, in stacks with oxidised interfaces, HSE06 was 0.80 eV off on average (25% of their size), mostly too low. That failed our check, as it did no better between like cases than predicting no change. A defect's shift of the barrier had the measured sign in 9 of 9 cases in HSE06, as a median over sites, though 7 of those medians were under 0.1 eV. No formation energy or size of a shift was checked. Where this model's barriers differ from a real gate's, a defect inside the oxide can take another charge there, and its energy differs by about its charge times that. In r²SCAN, doubling the cell's area (at one k-point) lowered the formation energies of charged defects inside the oxide by 0.07 to 0.21 eV in HfO₂ (four cases, averaging 3.5% of their mean size) and by 0.4 to 0.5 eV in SiO₂ (three, 23%). It moved two in amorphous Al₂O₃ by −0.1 and +0.7 eV, the second of which had rebuilt the small cell's glass, and two at an interface by up to 0.06 eV. A harder search, from other random starts, agreed within 0.02 eV in 22 of 23 sampled cases, and lowered one O vacancy in a glass by 1.4 eV (23%). Both used only PET-MAD. Further starts from another learned potential lowered 5 of 50 cases by over 0.1 eV, by a median of 0.4 eV (19%) and up to 4.8, and the method says whether this case had those. No search annealed, so a lower form can still be missed, above all in a glass.", "notes": ["In LAK the program warned that some Bader basins are unstable, as they can be in a metal, so those atoms' charges are less sure.", "HSE06 gave no result. It ran out of memory or crashed, on the largest machine too."], "conventions": "A formation energy exchanges atoms with double hcp La and hcp Hf. A solid element has its r²SCAN structure and no spin, and a hybrid's energy for a metal is a doubtful zero. Edges and peaks count from the Fermi level, and the near atoms' places from the defect, with z rising through the oxide from interface 1 to 2. The barrier runs from the Fermi level to the oxide's conduction edge, and HSE06's is for its own relaxed stack. The bands' shift fades towards a far electrode because the two are shorted. A peak is one in the density of Kohn–Sham states on the oxide's atoms near the defect, between −5 and +2.8 eV, and isn't a charge transition level. An orbital of both spins that lay wholly on those atoms would count as two states. The defect's charge state counts from the clean site, and is inferred from the count of electrons, the spin and the electrode's gain of Bader electrons, where those agree. Other charge states are given if they were found within 0.7 eV in r²SCAN, or 0.35 in HSE06. The electrode's gain is a tenth to four fifths of the charge, since the oxide's polarisation offsets part of it, and its outer layer can take part.", "the_site_in_the_clean_stack_in_r²SCAN": [{"atom": "Hf271", "bonds_angstrom": ["O 2.04", "O 2.05", "O 2.12", "O 2.14", "O 2.15", "O 2.25", "O 2.27"], "bader_charge": 2.73}], "formation_energy_eV": {"LAK": 0.84, "r²SCAN": 0.56}, "inferred_charge_state": {"LAK": "not clear", "r²SCAN": "not clear"}, "electron_barrier_of_the_clean_interface_eV": {"LAK": 1.05, "r²SCAN": 0.93}, "agreement_of_the_functionals": {"formation_energy": "the same sign in all, with a spread of 0.28 eV, or 40% of its mean size"}, "relaxed_structure": {"r²SCAN": {"bonds_angstrom": {"La357": {"O255": 2.25, "O273": 2.25, "O253": 2.34, "O295": 2.38, "O283": 2.43, "O289": 2.46, "O247": 2.48}}, "largest_move_of_a_host_atom_angstrom": {"within 5 Å": 0.39, "beyond": 0.1}, "near_atoms_angstrom": {"La357": [0.0, 0.0, 0.0], "O255": [-1.25, 1.65, -0.89], "O273": [-1.68, -1.32, 0.7], "O253": [0.92, -1.55, -1.5], "O295": [-0.82, 0.91, 2.04], "O283": [1.74, 1.27, 1.13], "O289": [1.34, -1.56, 1.36], "O247": [1.27, 1.23, -1.74], "O237": [-1.87, -1.58, -2.06], "Hf297": [-2.4, -0.35, 2.39], "Hf235": [-0.36, 2.32, -2.6], "Hf265": [2.38, -2.54, -0.36], "Hf266": [2.3, 2.66, -0.34], "Hf307": [0.47, 2.26, 2.7], "Hf229": [1.92, -0.34, -3.01], "Hf301": [2.78, -0.35, 2.29], "O309": [-1.08, -1.67, 3.18]}}}, "electrons": {"LAK": {"oxide_edges_nearest_the_defect_in_the_clean_stack_eV": {"valence": -3.94, "conduction": 0.86}, "those_edges_as_the_layer_of_defects_shifts_them_eV": {"valence": -3.76, "conduction": 1.05}, "peaks_that_it_adds_in_that_gap": "none found", "bader_electrons_gained_by_the_electrode": -0.02, "bader_charges": {"La357": 2.17, "O255": -1.35, "O273": -1.35, "O253": -1.4, "O295": -1.35, "O283": -1.41, "O289": -1.4}, "their_changes_from_the_clean_stack": {"O255": 0.02, "O273": 0.01, "O253": 0.02, "O295": 0.02, "O283": 0.01, "O289": 0.02}, "spin_on_the_near_atoms_muB": 0.01, "shift_of_the_oxide's_bands_eV_by_distance_from_that_interface": {"4 Å": 0.1, "7 Å": 0.16, "10 Å": 0.16, "12 Å": 0.12, "15 Å": 0.05}}, "r²SCAN": {"oxide_edges_nearest_the_defect_in_the_clean_stack_eV": {"valence": -3.83, "conduction": 0.76}, "those_edges_as_the_layer_of_defects_shifts_them_eV": {"valence": -3.65, "conduction": 0.93}, "peaks_that_it_adds_in_that_gap": "none found", "bader_electrons_gained_by_the_electrode": -0.06, "bader_charges": {"La357": 2.15, "O255": -1.32, "O273": -1.33, "O253": -1.37, "O295": -1.32, "O283": -1.38, "O289": -1.37}, "their_changes_from_the_clean_stack": {"O255": 0.02, "O273": 0.01, "O253": 0.02, "O295": 0.02, "O283": 0.01, "O289": 0.02}, "spin_on_the_near_atoms_muB": 0.01, "shift_of_the_oxide's_bands_eV_by_distance_from_that_interface": {"4 Å": 0.09, "7 Å": 0.16, "10 Å": 0.15, "12 Å": 0.11, "15 Å": 0.05}}}, "run_times": ["search of the defect's forms with the learned potential PET-MAD (356 atoms): 284 s on 16 vCPUs (AMD EPYC).", "relaxation with r²SCAN, 4 runs (356 atoms): 173 to 5,606 s each on 32 vCPUs (AMD EPYC, AMD EPYC 9755).", "single point with r²SCAN (356 atoms): 2,931 s on 32 vCPUs (AMD EPYC).", "relaxation with r²SCAN, 5 runs (356 atoms): 49 to 98 s each on one H100.", "relaxations with a learned potential, and not DFT (356 atoms): 13 s on one shared H100.", "single point with r²SCAN, 2 runs (356 atoms): 117 to 126 s each on one H100.", "single point with r²SCAN (356 atoms): 140 s on one H200.", "single point with HSE06, 2 runs (356 atoms): 1,555 to 3,213 s each on one H200.", "relaxation with HSE06 (356 atoms): 470 s on one H200.", "relaxation with HSE06 (356 atoms): 540 s on one H100.", "single point with HSE06, with no result as it ran out of memory: 1,164 s on one H100.", "run in the DFT code that needed a larger machine (356 atoms): 7,470 s on 60 vCPUs (AMD EPYC).", "single point with LAK (356 atoms): 3,915 s on 32 vCPUs (AMD EPYC).", "single point with LAK (356 atoms): 180 s on one H100."]}